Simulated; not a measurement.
{"formula": "Ba4YMo3O12", "space_group": "Immm", "property": "band gap", "method": {"name": "HSE06, without phonons or spin–orbit coupling", "program": "dft", "known_error": "In our one test on a magnet of a 4d or 5d metal HSE06's gap was about 2 eV wider than the measured one, and in 44 magnetic insulators of 3d metals it missed by 0.7 eV on average."}, "notes": ["An atomic sphere holds only a third to three quarters of a 4d or 5d ion's spin.", "The remaining notes are on the crystal's structure and ground state.", "The gap in r²SCAN+U may be too narrow, but a U on Mo or W can also open a gap in a crystal that is really a metal.", "r²SCAN+U can choose the wrong magnetic order, or give one to a crystal that really has none.", "With a U, an order of the d orbitals can distort a crystal far more than it really does."], "caution": "Some of these results are doubtful; see the notes after them.", "values": {"band_gap_eV": 1.04, "gap_type": null, "least_direct_gap_eV": null, "sizes_of_the_largest_moments_within_atomic_spheres_μB": {"Mo": 0.96}}, "structure": {"cell": {"a": 8.256, "b": 8.275, "c": 8.354}, "sites": [["Ba", "8k", 0.25, 0.25, 0.25], ["Y", "2a", 0, 0, 0], ["Mo", "2b", 0, 0.5, 0.5], ["Mo", "2c", 0.5, 0.5, 0], ["Mo", "2d", 0.5, 0, 0.5], ["O", "4e", 0.2639, 0, 0], ["O", "4f", 0.2376, 0.5, 0], ["O", "4g", 0, 0.2627, 0], ["O", "4h", 0, 0.2484, 0.5], ["O", "4i", 0, 0, 0.2654], ["O", "4j", 0.5, 0, 0.2561]], "relaxed_in": "r²SCAN+U (U = 2.7 eV on Mo)", "starting_structure": "a calculated one from the Alexandria database"}, "ground_state": {"method": "r²SCAN+U", "program": "dft", "energy_above_hull_meV_per_atom": 17, "band_gap_eV": 1.07, "magnetic_order": "antiferromagnetic"}, "notes_on_the_results": {"notes": ["Whether the gap is direct is left open, since the calculated cell, of 40 atoms, is nearly 8 copies of a smaller one, whose bands it folds together.", "HSE06 can hold up moments and open a false gap in a compound of a 4d or 5d metal that is really a metal, as many ruthenates and molybdates are.", "The remaining notes are on the crystal's structure and ground state.", "The crystal's relaxation began in space group Im-3m with 20 atoms in the primitive cell, and didn't keep that symmetry."]}, "run_times": {"this_property": ["HSE06 single point with band energies, 2 runs (40 atoms, 3×3×3 k-mesh, bands at 7 k-points, spin-polarised): 2.3 min each on 32 vCPUs (Intel Xeon).", "PBEsol+U single point, 2 runs (40 atoms, 4 k-points, spin-polarised): 15 to 19 s each on 4 vCPUs (Intel Xeon).", "PBEsol+U search for the lowest filling of the orbitals (40 atoms, 4 k-points, spin-polarised, light settings): 4.6 min on 4 vCPUs (Intel Xeon).", "Together these used 2.8 vCPU-hours."]}}